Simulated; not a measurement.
{"formula": "C14H17N5OS2Zn", "space_group": "P-1", "property": "Bader charges", "method": {"name": "r²SCAN+rVV10, with Bader's analysis of the density", "program": "our DFT code", "known_error": "In our tests on over 100 crystals, our DFT code's and VASP's mean charges of an element differed by 0.01 e in the median, and by about 0.3 e at most, in perchlorates, where our DFT code's match a calculation with all the electrons."}, "notes": ["Sites are numbered by element in the order of the structure's list, and are given only where an element's atoms differ by 0.05 e or more.", "A Bader charge is not an oxidation state: in a salt it's usually smaller, and in an alloy it also counts how the atoms share the space.", "Our own script averages the atoms' charges, and gives any maximum of the density on a bond between two like atoms of a non-metal or metalloid to those atoms.", "The remaining notes are on the crystal's structure and ground state.", "In a crystal of molecules, the gap in r²SCAN+rVV10 was typically 35 to 45% narrower than by G₀W₀ in our tests."], "values": {"mean_charges_e": {"Zn": 1.32, "C": 0.36, "O": -1.12, "N": -1.34, "H": 0.06, "S": 0.24}, "charges_of_unlike_sites_e": {"C1": 0.3, "C2": 0.3, "C3": 0.5, "C4": 0.51, "C5": 0.57, "C6": 0.5, "C7": 0.49, "C8": -0.03, "C9": 0.31, "C10": 0.54, "C11": -0.03, "C12": 0.35, "C13": 0.73, "C14": -0.02, "N1": -1.49, "N2": -1.09, "N3": -1.46, "N4": -1.33, "N5": -1.32, "H1": 0.08, "H2": 0.02, "H3": 0.05, "H4": 0.03, "H5": 0.05, "H6": 0.06, "H7": 0.01, "H8": 0.03, "H9": 0.11, "H10": 0.03, "H11": 0.06, "H12": 0.07, "H13": 0.04, "H14": 0.1, "H15": 0.09, "H16": 0.11, "H17": 0.05}, "mean_basin_volumes_Å3": {"Zn": 10.7, "C": 9.2, "O": 14.0, "N": 15.4, "H": 6.5, "S": 32.5}}, "structure": {"cell": {"a": 8.028, "b": 8.349, "c": 13.184, "alpha": 100.88, "beta": 103.4, "gamma": 99.57}, "sites": [["Zn", "2i", 0.1273, 0.1479, 0.2628], ["C", "2i", 0.0658, 0.2508, 0.038], ["C", "2i", 0.076, 0.4786, 0.1838], ["C", "2i", 0.1222, 0.5633, 0.8497], ["C", "2i", 0.1327, 0.7789, 0.9919], ["C", "2i", 0.1471, 0.8763, 0.4126], ["C", "2i", 0.1909, 0.3708, 0.4876], ["C", "2i", 0.2358, 0.0983, 0.8352], ["C", "2i", 0.2267, 0.7683, 0.466], ["C", "2i", 0.3376, 0.3816, 0.1752], ["C", "2i", 0.3818, 0.9411, 0.3444], ["C", "2i", 0.3895, 0.7454, 0.4547], ["C", "2i", 0.4242, 0.233, 0.1667], ["C", "2i", 0.4573, 0.0439, 0.2808], ["C", "2i", 0.469, 0.8329, 0.3924], ["O", "2i", 0.189, 0.6287, 0.9623], ["N", "2i", 0.1024, -0.0019, 0.7973], ["N", "2i", 0.1452, 0.328, 0.154], ["N", "2i", 0.1576, 0.3153, 0.3943], ["N", "2i", 0.223, 0.9611, 0.3536], ["N", "2i", 0.3616, 0.1272, 0.2309], ["H", "2i", 0.0175, 0.8938, 0.4164], ["H", "2i", 0.1045, 0.1319, 0.0178], ["H", "2i", 0.1175, 0.3334, -0.0084], ["H", "2i", 0.1248, 0.5742, 0.1444], ["H", "2i", 0.1239, 0.5263, 0.2707], ["H", "2i", 0.1734, 0.4516, 0.8299], ["H", "2i", 0.17, 0.6551, 0.8073], ["H", "2i", 0.1889, 0.8726, 0.9538], ["H", "2i", 0.1612, 0.7023, 0.514], ["H", "2i", 0.1848, 0.8239, 0.0789], ["H", "2i", 0.3698, 0.4566, 0.1196], ["H", "2i", 0.3896, 0.1606, 0.0833], ["H", "2i", 0.388, 0.4603, 0.2568], ["H", "2i", 0.4052, 0.1834, 0.6197], ["H", "2i", 0.4537, 0.6604, 0.4942], ["H", "2i", 0.4069, 0.9511, 0.7208], ["H", "2i", 0.433, 0.7245, 0.8074], ["S", "2i", 0.2356, 0.4495, 0.6147], ["S", "2i", 0.4207, 0.2298, 0.8896]], "relaxed_in": "r²SCAN+rVV10", "starting_structure": "a measured one from the Crystallography Open Database"}, "ground_state": {"method": "r²SCAN+rVV10", "program": "our DFT code", "energy_above_hull_meV_per_atom": 232, "magnetic_order": "none"}, "notes_on_the_results": {"notes": ["The remaining notes are on the crystal's structure and ground state.", "Its volume ends 7% smaller than in the measured structure from which it began. The calculation leaves out thermal and zero-point expansion."]}, "run_times": {"this_property": ["Our DFT code, r²SCAN+rVV10 single point with Bader charges (80 atoms, 64 k-points): 75 s on 16 vCPUs (Intel Xeon)."]}}